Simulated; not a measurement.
{"formula": "K2Ca3Si3O10", "space_group": "C2/c", "property": "orbital make-up of the electronic states", "method": {"name": "r²SCAN, with Löwdin's projections of the states", "program": "our DFT code", "known_error": "In our tests on 61 crystals, our DFT code and VASP agreed within 0.05 eV on a centre and 1 point on a share nine times in ten, but another choice of orbitals often changes a share by 10 to 60% of itself, and typically moves a centre by 0.1 eV, or by 0.3 for an early metal's d and 0.7 for a metal's p."}, "notes": ["Our DFT code projects the states on free atoms' orbitals, made orthogonal by Löwdin's method, and our own script averages over energy, so counts and shares are approximate.", "A shell's centre is the mean energy of the middle 80% of its filled states, over all its element's atoms, and its marks are the means around their 10% and 90% points. Its count includes its share of the bonds, so a formally empty shell has one too.", "What a shell has below the lowest energy that is counted, as in the 2s bands of N, O and F, is left out, so its count can be short.", "Energies are from the valence-band top, and states are counted down to −12 eV, or −17 for K 3p. A shell may have gaps between its marks, so its centre is a mean and needn't be a level. Weight in a distant band can pull a mark far out, and the centre too.", "The shares of the highest filled and the lowest empty state are means over any states that are degenerate with them. Those within 0.3 eV can differ, since a flatter band nearby can outweigh that state.", "The empty d shell of Ca is projected on for the shares, and not for the counts.", "The d shell of Ca is wide enough to take in part of the neighbours' states, so its weight in the filled states can be too high.", "The remaining notes are on the crystal's structure and ground state.", "The gap in r²SCAN is typically 20 to 30% too narrow, by our tests."], "caution": "Some of these results are doubtful; see the notes after them.", "values": {"filled_shells": {"K 3p": {"electrons_per_atom": 6.0, "centre_eV": -11.5, "lower_mark_eV": -11.6, "upper_mark_eV": -11.4}, "Si 3p": {"electrons_per_atom": 0.9, "centre_eV": -3.7, "lower_mark_eV": -7.0, "upper_mark_eV": -1.5}, "O 2p": {"electrons_per_atom": 5.3, "centre_eV": -1.98, "lower_mark_eV": -4.8, "upper_mark_eV": -0.3}}, "shares_within_0.3_eV_of_the_valence_band_top_percent": {"O 2p": 96, "Ca 3d": 2, "the rest": 2}, "shares_within_0.3_eV_of_the_conduction_band_bottom_percent": {"Ca 3d": 3, "O 2p": 3, "Si 3p": 1, "the rest": 93}, "shares_of_the_highest_filled_state_percent": {"O 2p": 97, "Ca 3d": 1, "the rest": 2}, "shares_of_the_lowest_empty_state_percent": {"Ca 3d": 2, "O 2p": 1, "the rest": 96}}, "structure": {"cell": {"a": 10.35, "b": 10.584, "c": 9.818, "beta": 118.19}, "sites": [["K", "8f", 0.1462, 0.124, 0.0111], ["Ca", "4e", 0, 0.1309, 0.25], ["Ca", "8f", 0.1077, 0.3812, 0.4842], ["Si", "4e", 0, 0.6596, 0.25], ["Si", "8f", 0.2168, 0.1366, 0.7094], ["O", "8f", 0.0586, 0.4157, 0.9088], ["O", "8f", 0.1169, 0.3141, 0.2237], ["O", "8f", 0.1312, 0.2461, 0.7601], ["O", "8f", 0.1431, 0.1437, 0.52], ["O", "8f", 0.1893, 0.0022, 0.7697]], "relaxed_in": "r²SCAN", "starting_structure": "a calculated one from the Materials Project"}, "ground_state": {"method": "r²SCAN", "program": "our DFT code", "energy_above_hull_meV_per_atom": 0, "magnetic_order": "none"}, "notes_on_the_results": {"notes": ["The highest energy at which K 3p holds most of the states is −11.33 eV, and the next band begins 3.30 eV above that.", "The rest of the states lies in shells that aren't named, such as most elements' outer s, or in no orbital, as between the atoms. At the conduction-band bottom it is so large that the named shells are a poor description. Most metals' empty p shells aren't projected on, so their neighbours' counts and shares take in part of that weight."]}, "run_times": {"this_property": ["Our DFT code, r²SCAN single point with density of states, 2 runs (36 atoms, 48 k-points, 448-point k-mesh for the density of states): 76 to 82 s each on 16 vCPUs (AMD EPYC).", "Of these, the runs added for the analysis of the shells (methods run: r²SCAN) used 22 vCPU-minutes.", "Of these, the runs added for the analysis of the band edges (methods run: r²SCAN) used 20 vCPU-minutes.", "A calculation may also rest on runs that weren't added for it."]}}